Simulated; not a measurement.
{"fragment": "HCl", "formula": "HCl", "covered_by": "O*, 22 in the cell, or 20.5 a nm²", "face": "RuAl(100)", "about": "Part of a network of reactions for the thermal atomic layer deposition of RuAl on itself. The slab was cut from the crystal at rev-vdW-DF2's lattice (a = 2.993 Å), and is 8.8 Å thick, with its lowest 57% of atoms held and Al outermost. In rev-vdW-DF2 it had the lowest surface energy of 8 endings of 5 low-index faces that aren't polar, each in its smallest cell, at chemical potentials midway between those of the film's equilibria with its two neighbouring solids. In rev-vdW-DF2's tests of this slab with Cl, CO and an adatom, a finer k-mesh than the energies' moved an energy of adsorption by up to 0.02 eV (0.9%), a wider cell (where the site was the same) by 0.02 eV (0.9%), and more held layers by 0.02 eV (1.2%), where the percentages are of those energies' mean size.", "method": "Plane-wave PAW DFT in our DFT code. rev-vdW-DF2 made the structures and vibrations, from starts that learned potentials proposed, and r²SCAN+rVV10, optB88-vdW and RPBE are single points on those structures. optB88-vdW is close kin to rev-vdW-DF2, so their agreement shows little. RPBE has no dispersion, so it binds large fragments too weakly, to the slab and to each other. A star marks what is adsorbed. Energies are electronic, with no zero-point energy unless they say so. PET-MAD ran with D3 dispersion. The slab is Al48Ru36, with its lowest 48 atoms held, in a cell of 1.07 nm² by 25 Å, with a dipole correction. Its k-mesh is 2×2 shifted for structures and 3×3 for energies, which are extrapolated from a Gaussian smearing of 0.2 eV. Each energy had a search for lower electronic states. rev-vdW-DF2's also tested for a magnet, and the other methods have spin only where it found one. In a bond or a structure the slab's atoms are marked (s) and the layer's (l), and z is from the slab's highest atom under the layer alone. Atoms count as bonded within 1.22 times the sum of their covalent radii plus 0.1 Å, and hollows of different stacking aren't told apart. Wavenumbers are with the slab held still, so by the reduced mass the stretch of a bond to one of its atoms is too low, by up to about half where that atom is much the lighter. The layer is held still too, so the stretch of a heavy atom's bond to one of its light atoms can be several times too low. The layer's copies are spectators, and whatever the equation names is added to them. Every structure has that same count, which stay whole on the slab but are arranged anew, and its energy is taken against the layer alone, as its own search arranged it, which needn't be the lowest way. What is added can squeeze the spectators into the rest of a small cell, which can cost more than on a wide face at this coverage. Only a metal atom that is added, bare or in a complex, may bond to spectators, and not if one of its ligands is their like. Any other bond to one counts as another species, and so as another step. Whether such a layer would form, or last at a process's temperature, isn't tested here.", "the_layer_alone_in_rev-vdW-DF2": {"copies_by_their_bonds": {"O to 2 Al and 2 Ru": 10, "O to 2 Al": 8, "O to 3 Al": 3, "O to 3 Al and 1 Ru": 1}, "copies_under_a_slab_atom": 10, "it_rebuilds_the_face": "It moves atoms of the slab by up to about 1.5 Å."}, "known_errors": ["Against 9 binding energies of H, O and small molecules on Ru, Rh and Ir, derived from measurements, the mean absolute error was 0.33 eV (29% of the mean size) in rev-vdW-DF2, 0.49 (43%) in r²SCAN+rVV10, 0.33 (29%) in optB88-vdW and 0.29 (25%) in RPBE. In rev-vdW-DF2, all of them were too strong. RPBE's error is mostly that of NH₃ and two alkanes, which it binds too weakly or not at all. In rev-vdW-DF2, 7 differences between them of over 0.2 eV (0.61 on average) were 25% off, and 100% had the right sign. So rev-vdW-DF2 missed our pass mark (0.2 eV and 25%, with differences under 50% off and 85% right in sign). Trends between faces are barely tested. No measured case had a halogen, a precursor or a large ligand, or was on Mo or a compound.", "That check is of clean faces. Among spectators only two values were checked, water's binding among O on Ru and CO's barrier to burning among O on Rh (with 0.44 of a layer, against the measured 0.5), and the mean absolute error was 0.18 eV (20% of the mean size) in rev-vdW-DF2, 0.33 (37%) in r²SCAN+rVV10, 0.18 (21%) in optB88-vdW and 0.27 (30%) in RPBE. These are too few for a pass.", "A lower arrangement may exist. A fragment that is no step's reactant has seldom had such a start.", "Of 161 random states and tops on covered faces, a search twice as long from another seed found one lower by over 0.1 eV for 29 (18%), by 1.12 eV at most, and only a higher one for 25. It found one for 1 of the 2 that had none.", "In 14 random cases with no spin in the narrower cells, VASP's r²SCAN+rVV10 gave the saddles' heights over their two ends within 0.008 eV of this program's on average (1.0% of their mean size), and 0.04 eV at worst."], "search": "The learned potential PET-MAD relaxed 56 starts, and then 32 changes to the lowest. Some were set aside, as it bonded to a spectator (27 starts); two spectators came within bonding distance (10 starts); one of the slab's atoms left its site (4 starts). Another learned potential relaxed the lowest again. DFT relaxed 5 of the proposed structures.", "reaction": "HCl(g) → HCl*", "its_energy_eV": {"covered": {"rev-vdW-DF2": -0.37, "r²SCAN+rVV10": -0.47, "optB88-vdW": -0.42, "RPBE": 0.01, "range": "0.48 eV, 151% of their mean size (0.10 eV without RPBE)", "signs": "too near zero to tell"}, "clean": {"rev-vdW-DF2": -0.3, "r²SCAN+rVV10": -0.3, "optB88-vdW": -0.31, "RPBE": -0.05}}, "rise_from_the_clean_face_eV": {"rev-vdW-DF2": -0.08, "r²SCAN+rVV10": -0.17, "optB88-vdW": -0.11, "RPBE": 0.06, "range": "0.23 eV, 219% of their mean size (0.09 eV without RPBE)", "signs": "differ, but only by RPBE's"}, "in_rev-vdW-DF2": {"bonded": "no bond to the slab", "bonded_on_the_clean_face": "no bond to the slab", "bonds_to_the_slab_Å": "none, and the nearest contact is 2.68 Å", "own_bonds_Å": {"Cl1–H2": 1.33}, "bader_charge_e": -0.02, "bader_charges_e": {"Cl1": -0.38, "H2": 0.36}, "work_function_eV": {"the_layer_alone": 6.69, "with_it": 6.85}, "wavenumbers_cm-1": "32 54 100 502 602 2393", "to_the_nearest_spectators_Å": ["H2–O(l) 1.79", "Cl1–O(l) 3.30", "H2–O(l) 3.56"], "structure_Å": "Cl1 0.00 0.00 2.71; H2 0.86 0.78 2.07; O(l) 1.61 1.50 0.61; O(l) -0.89 -0.19 -0.46; O(l) 4.04 -0.04 0.71"}, "notes_on_the_results": {"doubts": ["HCl*, with the layer, moves an atom of the slab by about 1.53 Å, so it doesn't simply lie on the face as that was cut."]}, "run_times": ["a search for a fragment's layers with the learned potential PET-MAD (109 atoms): 3,048 s on 16 vCPUs (AMD EPYC).", "anneals by molecular dynamics, and relaxations with a learned potential, and not DFT (106 atoms): 99 s on one shared H100.", "relaxations with a learned potential, and not DFT, 2 runs (106 to 108 atoms): 2 to 3 s each on one shared H100.", "rev-vdW-DF2 relaxation of a slab in our DFT code, 9 runs (106 to 108 atoms): 50 to 256 s each on 16 vCPUs (AMD EPYC, Intel Xeon).", "rev-vdW-DF2 single point on a slab in our DFT code, with a search for lower electronic states, 3 runs (106 to 108 atoms): 62 to 292 s each on 16 vCPUs (AMD EPYC, Intel Xeon).", "a search for a fragment's poses with the learned potential PET-MAD (86 atoms): 127 s on 16 vCPUs (AMD EPYC).", "a search for a fragment's poses among spectators with the learned potential PET-MAD (108 atoms): 618 s on 16 vCPUs (AMD EPYC).", "r²SCAN+rVV10 single point on a slab in our DFT code, with a search for lower electronic states, 2 runs (106 to 108 atoms): 94 to 106 s each on 16 vCPUs (AMD EPYC).", "optB88-vdW single point on a slab in our DFT code, with a search for lower electronic states, 2 runs (106 to 108 atoms): 42 to 50 s each on 16 vCPUs (AMD EPYC).", "RPBE single point on a slab in our DFT code, with a search for lower electronic states, 2 runs (106 to 108 atoms): 39 to 117 s each on 16 vCPUs (AMD EPYC, Intel Xeon).", "rev-vdW-DF2 force constants of an adsorbate by finite differences in our DFT code (108 atoms): 168 s on 16 vCPUs (AMD EPYC)."]}